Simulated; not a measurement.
{"formula": "DyZrSb", "space_group": "I4/mmm", "property": "altermagnetism and spin splitting", "method": {"name": "r²SCAN+rVV10", "program": "our DFT code", "known_error": "Its classing of a given order agreed with a second analysis for all 137 antiferromagnets in our tests, so it is as sure as the calculated order and structure."}, "notes": ["In the calculated order, spins are opposed in half of the Zr–Zr pairs at 4.25 Å and in all at 6.01 Å. The real crystal's pattern can be another.", "The values leave out spin–orbit coupling.", "The remaining notes are on the crystal's structure and ground state.", "Dy is calculated as trivalent, with its 4f electrons held in the core, so their moment and levels are left out. Its PAW file is pslibrary's, regenerated with an added f projector that was set by agreement with VASP."], "caution": "The crystal's structure or ground state is in some doubt; see the notes after the results.", "structure": {"cell": {"a": 4.248, "c": 16.565}, "sites": [["Dy", "4e", 0, 0, 0.1769], ["Zr", "4c", 0, 0.5, 0], ["Sb", "4e", 0, 0, 0.3668]], "relaxed_in": "r²SCAN+rVV10", "starting_structure": "a calculated one from the Materials Project"}, "values": {"is_altermagnet_without_4f_moments": false, "largest_spin_moment_within_a_sphere_without_4f_moments_μB": 0.2}, "ground_state": {"method": "r²SCAN+rVV10", "program": "our DFT code", "energy_above_hull_meV_per_atom": 0, "magnetic_order_without_4f_moments": "antiferromagnetic", "kind_of_order_is_decided_in_this_method": false}, "notes_on_the_results": {"notes": ["It isn't an altermagnet, since a translation takes one spin's atoms to the other's, which makes the two spins' bands the same at every k-point. None of the orders that were searched is one.", "The class leaves out the moments of the 4f electrons that are held in the core, and so holds only while those have no order of their own. It has no other spins that could order above them, so the real order is theirs, and may be of another class.", "The remaining notes are on the crystal's structure and ground state.", "The magnetic order is undecided, since the lowest states are too close to rank with confidence. DFT often gives a metal weak moments, outside its 4f shells, that the real one lacks, so this one's may not be real.", "A further run with spin–orbit coupling ended with markedly other moments than the ground state's, which may or may not be the coupling's doing."]}}